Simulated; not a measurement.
{"material": "amorphous Al₆₁Si₂₅B₁₄ oxide", "nominal_atomic_percent": {"Al": 23.24, "B": 5.33, "O": 61.9, "Si": 9.52}, "how_its_cells_were_made": "The learned potential PET-MAD-S 1.6 cooled 6 melts of about 100 atoms (starting temperature 3600 to 4300 K) at 100 to 120 K/ps, with its pressure corrected to DFT's, to 45% of their starting temperature, and then to 300 K in a few ps. VASP, in r²SCAN+rVV10 without spin, then relaxed each glass's atoms and volume at 0 K. Springs kept the hot anions from pairing. So fast a quench leaves more disorder than a real glass has, and the composition may really crystallise or unmix.", "cell": "Number 4 of 6. One cell's values scatter about the glass's.", "atoms_in_the_cell": {"Al": 23, "B": 5, "O": 60, "Si": 9}, "structure": {"method": "A learned potential's quench, last relaxed in r²SCAN+rVV10 by our DFT code.", "cubic_cell_side_angstrom": 10.502, "positions_angstrom": {"Al": [[8.94, 8.19, 9.91], [5.94, 10.26, 0.92], [8.03, 5.51, 8.78], [1.89, 7.14, 1.51], [9.53, 10.03, 3.86], [4.92, 6.17, 5.25], [4.35, 8.26, 0.2], [4.33, 4.79, 2.76], [10.48, 4.92, 6.6], [6.92, 5.78, 3.65], [3.81, 5.34, 0.01], [4.3, 7.07, 7.97], [2.24, 0.73, 7.44], [5.12, 1.47, 6.59], [3.5, 4.26, 6.21], [8.72, 2.87, 7.37], [4.68, 8.08, 3.2], [7.53, 0.41, 8.67], [10.19, 7.42, 5.05], [4.52, 9.93, 8.22], [8.15, 2.11, 0.15], [1.49, 8.04, 7.07], [1.78, 0.93, 4.28]], "B": [[6.46, 4.21, 0.46], [6.71, 8.03, 8.28], [6.97, 3.17, 2.67], [2.66, 7.72, 4.45], [1.2, 2.82, 6.64]], "O": [[6.19, 4.14, 3.2], [6.64, 6.13, 5.29], [8.25, 6.1, 2.62], [0.3, 6.97, 2.19], [5.33, 8.62, 1.59], [3.14, 4.35, 9.26], [9.48, 0.2, 2.28], [7.3, 0.53, 0.03], [1.08, 9.91, 7.19], [3.56, 3.22, 2.35], [9.89, 8.32, 6.53], [1.28, 1.71, 2.55], [5.8, 1.3, 4.88], [10.22, 8.94, 9.05], [5.01, 9.69, 9.95], [7.24, 4.53, 9.95], [3.44, 0.76, 3.85], [0.64, 10.19, 4.39], [3.18, 5.84, 1.58], [5.51, 8.42, 7.71], [10.3, 2.99, 6.58], [7.55, 8.91, 8.94], [5.36, 9.41, 4.06], [1.74, 4.15, 6.44], [3.02, 8.21, 7.86], [2.82, 0.11, 9.08], [8.27, 0.23, 4.8], [8.93, 0.24, 7.57], [3.9, 7.61, 5.0], [2.75, 7.93, 3.08], [8.67, 8.21, 1.09], [0.5, 4.38, 9.24], [8.87, 4.65, 7.56], [1.49, 6.61, 10.32], [3.91, 4.83, 4.56], [1.76, 1.74, 5.88], [9.27, 8.24, 3.75], [9.38, 6.44, 9.56], [7.77, 2.38, 3.41], [2.68, 8.73, 0.58], [5.29, 6.42, 3.13], [9.73, 2.25, 0.77], [5.24, 4.64, 0.8], [7.56, 2.47, 6.15], [4.26, 5.75, 6.88], [3.81, 0.25, 6.79], [4.43, 6.81, 9.74], [5.97, 0.6, 7.88], [1.54, 7.67, 5.25], [5.68, 0.81, 2.28], [7.06, 3.13, 1.25], [1.64, 2.33, 8.13], [3.28, 0.78, 1.07], [8.14, 2.19, 8.89], [0.84, 0.14, 0.45], [4.37, 2.95, 6.8], [10.04, 5.75, 5.19], [6.93, 6.72, 8.31], [0.79, 6.4, 7.7], [1.88, 2.76, 0.31]], "Si": [[0.48, 6.02, 9.27], [10.01, 9.58, 7.57], [4.99, 0.4, 3.69], [2.38, 10.3, 0.11], [1.83, 3.44, 9.36], [0.02, 1.08, 1.51], [2.64, 2.19, 1.63], [9.25, 7.33, 2.32], [7.47, 1.59, 4.82]]}}, "density": {"method": "The volume that VASP's r²SCAN+rVV10 gave after the learned potential's quench.", "known_error": "It was 4% from the measured density (root mean square) in 45 oxide glasses and dense films.", "g_per_cm3": 2.71}, "thermal_conductivity": {"method": "Calculated by the harmonic theory of Allen and Feldman, in r²SCAN+rVV10 without spin, by our plane-wave PAW DFT code. That relaxed the cell's atoms again at its volume, to 0.003 eV/Å, and found its force constants by perturbation theory, at 500 eV and Γ. They were interpolated to 4×4×4 wavevectors, with the long-ranged forces of the Born charges. A mode's diffusivity sums its couplings to the others by the heat flux, and we gave that sum's delta function a Gaussian's standard deviation of 1.6 meV, which is four spacings of the lower half of the modes. The modes have Bose–Einstein statistics, and the structure is frozen at every temperature. Anharmonicity, the long free paths of sound waves, any electrons' heat and a film's interfaces are left out.", "known_error": "It usually reads low, and it failed its check on films. For about 55 bulk oxide glasses at room temperature, it gave a median 0.8 of the measured value, and 0.65 to 1.1 for eight in ten. About a quarter of those were measured as diffusivities, which we multiplied by our own heat capacities. For 19 oxide and nitride films the median was 0.8 too, but that range was 0.5 to 1.6, and it predicted the changes between one laboratory's films no better than assuming none. In–Zn and In–Ga–Zn oxides read 0.45 to 0.75, and no oxide of Hf or Zr could be checked. Other temperatures are nearly unchecked, and the cold values can be much lower still, as Si₃N₄'s was at 100 K.", "at_300_k_w_per_m_k": 1.07, "along_x_y_and_z_at_300_k_w_per_m_k": [1.05, 1.07, 1.1], "by_temperature_w_per_m_k": {"100 K": 0.473, "150 K": 0.699, "200 K": 0.865, "250 K": 0.985, "300 K": 1.07, "400 K": 1.19, "500 K": 1.26, "600 K": 1.3}}, "dielectric_response": {"method": "Perturbation theory in r²SCAN+rVV10 by our DFT code, on a shifted 2×2×2 mesh, with the ions' part from the harmonic modes at Γ. One soft mode can dominate that part in a cell.", "known_error": "These weren't themselves checked against measurements. In 356 oxide cells both constants were a median 2% above those of a method in VASP, whose static constant erred by about 25% against measured oxides. That one was 1.6 to 1.8 times too high for five of nine films with much La or Zr, and only 0.4 to 0.6 of the four highest measured constants, those of Nb₂O₅, SrTa₂O₆, LaLuO₃ and a bismuth borate.", "electronic_dielectric_constant": 2.52, "static_dielectric_constant": 6.54, "mean_born_charges_e": {"Al": 2.74, "B": 2.22, "O": -1.71, "Si": 3.14}}, "run_times": ["r²SCAN+rVV10 relaxation, perturbation theory with a field and Allen–Feldman sums in our DFT code (97 atoms): 348 s on 16 vCPUs (AMD EPYC)."]}